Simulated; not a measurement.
{"material": "Rh on c-BN(001)", "family": "contacts to nitride semiconductors", "design": {"semiconductor": "c-BN", "face": "(001)", "contact": "Rh"}, "name": "Rh on c-BN(001)", "semiconductor": "c-BN", "semiconductor_face": "(001)", "contact": "Rh", "contact_structure": "fcc", "contact_space_group": "Fm-3m", "spin": "none, so any magnetic order is left out", "terminating_element": null, "segregated_element": null, "method": "Periodic cells of alternating semiconductor and contact, each with two interfaces and its own orientation of the contact, which takes the strain. The learned potential PET-MAD chose each cell's endings and arrangement. Our DFT code then relaxed all but the semiconductor's middle in r²SCAN (PAW, 480 eV). A barrier joins r²SCAN's Fermi level to the bulk's HSE06 band edges through the electrostatic potential in that middle, with spin–orbit coupling in the valence edge. It and the interface energy are means of the cell's two interfaces. The interface energy is against the bulk semiconductor and the strained contact, whose strain energy is the learned potential's, at the chemical potentials given, which are in the middle of any range that is left free, and against the pure element for any added atoms. That with no reservoir has each cell at the potentials that favour it least, of those that the two crystals allow. A relaxation has settled once its forces are under 0.12 eV/Å and the next step promises under 0.03 eV, or once they are under 0.35 eV/Å and two steps have gained under 0.03 eV.", "check_against_measurements": {"summary": "This method failed its comparison with measurements on such contacts. Against published electron barriers of 13 contacts on GaN and AlN, it was 1.16 eV off (root mean square), though studies of n-type and p-type layers differ by more than that among themselves. Within one study, the difference between two contacts was 1.00 eV off, which is worse than the 0.42 eV of predicting none. AlGaN₂, BN, most compounds and interface energies are unchecked. That comparison came before the search was made to favour stoichiometric faces, and a rerun of most of its cases was still worse than predicting none. The calculated gaps of GaN and AlN are 3.15 and 5.61 eV, against a measured 3.43 (Liu et al., MRS Proceedings) and 6.02 (Physical Review B 82, 075208, 2010). So these values are this method's, and aren't known to be a real contact's.", "properties": {}}, "notes": ["every interface is clean and at 0 K; the search lets the outer 3 to 4 Å of each crystal mix, which for a reactive metal can take up most or all of the contact, as that may be only 11 Å thick", "the search is short and can miss the lowest arrangement, and the barriers have no image lowering or band bending", "the k-mesh is shifted to leave out the zone's centre, so states at a band's very edge aren't sampled; a negative barrier means that the Fermi level lies in the band, and its size is rough", "VASP supplied the band edges' small steps from the k-mesh to the true extrema, and the spin–orbit shift", "in choosing the cells, any more or less N than a stoichiometric face has was priced at whichever end of the semiconductor's range of chemical potentials favours it least"], "electron_barrier_eV": 3.67, "hole_barrier_eV": 2.11, "hse06_band_gap_eV": 5.78, "interface_energy_J_per_m2": 4.23, "interface_energy_with_no_reservoir_J_per_m2": 4.35, "values_are": "means over the cells", "cells_without_a_result": 0, "barrier_standard_error_eV": 0.19, "barrier_standard_error_is": "from the 0.27 eV by which such a contact's cells usually scatter", "chemical_potentials_against_the_elements_eV": {"B": -1.32, "N": -1.32, "Rh": 0.0}, "cells": [{"contact_face": "(110)", "contact_strains_percent": [0.9, -4.9], "area_angstrom2": 39.2, "formula": "B60N60Rh37", "electron_barrier_eV": 3.62, "hole_barrier_eV": 2.17, "interface_energy_J_per_m2": 4.15, "rough_electron_barriers_at_the_semiconductors_upper_and_lower_faces_from_the_field_in_its_middle_eV": [3.52, 3.71], "k_mesh": [6, 4, 1], "largest_force_eV_per_angstrom": 0.224, "relaxation_settled": true, "thickest_mixed_layer_angstrom": 0.0, "contact_atoms": 37, "contact_atoms_over_3.6_angstrom_from_the_semiconductors": 24, "structure_from_the_learned_potential": {"lattice_angstrom": [[5.11, 0.0, 0.0], [0.0, 7.665, 0.0], [-2.466, -2.614, 31.47]], "species": ["Rh", "Rh", "Rh", "Rh", "Rh", "Rh", "Rh", "Rh", "Rh", "Rh", "Rh", "B", "B", "B", "N", "N", "N", "N", "N", "N", "B", "B", "B", "B", "B", "B", "N", "N", "N", "N", "N", "N", "B", "B", "B", "B", "B", "B", "N", "N", "N", "N", "N", "N", "B", "B", "B", "B", "B", "B", "N", "N", "N", "N", "N", "N", "B", "B", "B", "B", "B", "B", "N", "N", "N", "N", "N", "N", "B", "B", "B", "B", "B", "B", "N", "N", "N", "N", "N", "N", "B", "B", "B", "B", "B", "B", "N", "N", "N", "N", "N", "N", "B", "B", "B", "B", "B", "B", "N", "N", "N", "N", "N", "N", "B", "B", "B", "B", "B", "B", "N", "N", "N", "N", "N", "N", "B", "B", "B", "B", "B", "B", "N", "N", "N", "N", "N", "N", "B", "B", "B", "Rh", "Rh", "Rh", "Rh", "Rh", "Rh", "Rh", "Rh", "Rh", "Rh", "Rh", "Rh", "Rh", "Rh", "Rh", "Rh", "Rh", "Rh", "Rh", "Rh", "Rh", "Rh", "Rh", "Rh", "Rh", "Rh"], "cartesian_positions_angstrom": [[1.196, 4.332, -12.426], [3.747, 4.404, -12.391], [1.203, 0.342, -12.336], [3.757, 0.326, -12.354], [4.966, 2.371, -11.314], [2.5, 2.361, -11.271], [2.52, 6.228, -10.698], [5.086, 6.247, -10.687], [3.786, 4.017, -9.706], [1.229, 3.905, -9.641], [1.062, 1.085, -9.568], [3.827, 6.42, -8.992], [1.273, 6.365, -8.944], [4.176, 1.3, -8.907], [3.847, 2.513, -8.174], [1.267, 2.538, -8.138], [3.832, 0.032, -8.162], [3.817, 5.238, -8.079], [1.265, 5.168, -8.068], [1.27, 7.546, -8.029], [2.557, 2.548, -7.3], [0.014, 2.58, -7.26], [2.552, 5.116, -7.211], [5.093, 5.116, -7.214], [2.552, 7.67, -7.201], [0.019, 7.646, -7.167], [2.555, 1.285, -6.327], [2.561, 3.824, -6.337], [5.099, 3.834, -6.328], [0.008, 1.282, -6.322], [2.564, 6.393, -6.279], [5.092, 6.386, -6.275], [1.279, 3.833, -5.434], [3.837, 1.287, -5.422], [3.829, 3.825, -5.425], [1.282, 1.287, -5.42], [1.278, 6.389, -5.389], [3.828, 6.386, -5.382], [1.278, 2.56, -4.523], [1.275, 5.105, -4.51], [1.28, 0.01, -4.506], [3.831, 0.008, -4.507], [3.832, 2.559, -4.516], [3.832, 5.101, -4.505], [2.56, 0.005, -3.61], [2.554, 2.557, -3.616], [2.552, 5.103, -3.612], [5.108, 0.007, -3.611], [5.112, 2.558, -3.615], [5.112, 5.1, -3.608], [2.555, 1.278, -2.71], [2.555, 3.832, -2.71], [2.555, 6.387, -2.71], [5.11, 1.278, -2.71], [5.11, 3.832, -2.71], [5.11, 6.387, -2.71], [3.832, 6.387, -1.807], [3.832, 1.278, -1.807], [3.832, 3.832, -1.807], [1.278, 6.387, -1.807], [1.278, 1.278, -1.807], [1.278, 3.832, -1.807], [3.832, 7.665, -0.903], [3.832, 2.555, -0.903], [3.832, 5.11, -0.903], [1.278, 7.665, -0.903], [1.278, 2.555, -0.903], [1.278, 5.11, -0.903], [0.0, 5.11, 0.0], [0.0, 0.0, 0.0], [0.0, 2.555, 0.0], [2.555, 5.11, 0.0], [2.555, 0.0, 0.0], [2.555, 2.555, 0.0], [0.0, 6.387, 0.903], [0.0, 1.278, 0.903], [0.0, 3.832, 0.903], [2.555, 6.387, 0.903], [2.555, 1.278, 0.903], [2.555, 3.832, 0.903], [1.278, 3.832, 1.807], [1.278, 6.387, 1.807], [1.278, 1.278, 1.807], [3.832, 3.832, 1.807], [3.832, 6.387, 1.807], [3.832, 1.278, 1.807], [1.278, 5.11, 2.71], [1.278, 7.665, 2.71], [1.278, 2.555, 2.71], [3.832, 5.11, 2.71], [3.832, 7.665, 2.71], [3.832, 2.555, 2.71], [2.556, 2.561, 3.61], [2.555, 5.112, 3.609], [2.555, 0.001, 3.609], [-0.0, 2.558, 3.613], [0.002, 5.108, 3.608], [0.002, -0.001, 3.608], [2.557, 1.279, 4.506], [5.113, 1.274, 4.505], [5.11, 6.384, 4.507], [2.558, 3.839, 4.508], [2.559, 6.388, 4.507], [0.002, 3.838, 4.514], [1.279, 1.27, 5.401], [3.837, 1.284, 5.404], [3.835, 6.386, 5.409], [1.284, 3.842, 5.409], [1.281, 6.38, 5.409], [3.833, 3.842, 5.412], [1.279, 2.549, 6.294], [3.833, 7.668, 6.299], [3.838, 2.564, 6.308], [1.28, 7.656, 6.312], [1.282, 5.117, 6.325], [3.838, 5.115, 6.318], [2.542, 2.575, 7.197], [5.104, 7.65, 7.2], [0.021, 2.576, 7.2], [2.567, 7.644, 7.202], [0.017, 5.112, 7.245], [2.549, 5.105, 7.243], [2.542, 3.824, 8.078], [5.12, 1.275, 8.104], [0.034, 3.828, 8.077], [2.556, 1.273, 8.102], [5.06, 6.409, 8.138], [2.608, 6.4, 8.137], [3.837, 1.46, 8.91], [3.834, 6.269, 8.917], [1.284, 1.126, 8.952], [3.841, 3.615, 9.57], [1.287, 3.862, 9.664], [1.282, 6.652, 9.759], [3.847, 5.812, 10.851], [3.846, 1.41, 10.912], [1.29, 1.571, 10.928], [2.574, 3.607, 12.087], [0.011, 3.609, 12.088], [0.047, 7.388, 12.309], [2.534, 7.388, 12.304], [3.846, 5.456, 13.614], [3.846, 1.693, 13.637], [1.291, 5.408, 13.532], [1.291, 1.708, 13.639], [2.571, 3.572, 14.986], [2.565, 7.412, 14.947], [0.009, 3.572, 14.983], [0.015, 7.412, 14.957], [1.289, 1.653, 16.347], [1.291, 5.511, 16.308], [3.845, 1.651, 16.334], [3.846, 5.503, 16.349], [0.015, 7.395, 17.659], [0.006, 3.581, 17.678], [2.568, 7.404, 17.638], [2.569, 3.574, 17.688]]}, "structure_relaxed_in_r2scan": {"lattice_angstrom": [[5.11, 0.0, 0.0], [0.0, 7.665, 0.0], [-2.456, -2.616, 31.463]], "species": ["Rh", "Rh", "Rh", "Rh", "Rh", "Rh", "Rh", "Rh", "Rh", "Rh", "Rh", "B", "B", "B", "N", "N", "N", "N", "N", "N", "B", "B", "B", "B", "B", "B", "N", "N", "N", "N", "N", "N", "B", "B", "B", "B", "B", "B", "N", "N", "N", "N", "N", "N", "B", "B", "B", "B", "B", "B", "N", "N", "N", "N", "N", "N", "B", "B", "B", "B", "B", "B", "N", "N", "N", "N", "N", "N", "B", "B", "B", "B", "B", "B", "N", "N", "N", "N", "N", "N", "B", "B", "B", "B", "B", "B", "N", "N", "N", "N", "N", "N", "B", "B", "B", "B", "B", "B", "N", "N", "N", "N", "N", "N", "B", "B", "B", "B", "B", "B", "N", "N", "N", "N", "N", "N", "B", "B", "B", "B", "B", "B", "N", "N", "N", "N", "N", "N", "B", "B", "B", "Rh", "Rh", "Rh", "Rh", "Rh", "Rh", "Rh", "Rh", "Rh", "Rh", "Rh", "Rh", "Rh", "Rh", "Rh", "Rh", "Rh", "Rh", "Rh", "Rh", "Rh", "Rh", "Rh", "Rh", "Rh", "Rh"], "cartesian_positions_angstrom": [[1.183, 4.352, -12.396], [3.735, 4.414, -12.374], [1.184, 0.372, -12.352], [3.736, 0.34, -12.386], [4.959, 2.39, -11.278], [2.481, 2.369, -11.234], [2.5, 6.253, -10.715], [5.062, 6.255, -10.717], [3.775, 3.997, -9.691], [1.218, 3.964, -9.666], [1.062, 1.023, -9.607], [3.815, 6.404, -8.995], [1.275, 6.373, -8.934], [4.176, 1.289, -8.902], [3.853, 2.507, -8.172], [1.279, 2.532, -8.18], [3.832, 0.019, -8.158], [3.819, 5.232, -8.074], [1.264, 5.178, -8.064], [1.27, 7.545, -8.018], [2.554, 2.542, -7.311], [0.03, 2.581, -7.279], [2.551, 5.123, -7.208], [5.096, 5.121, -7.208], [2.555, 7.674, -7.202], [0.013, 7.643, -7.167], [2.554, 1.282, -6.334], [2.558, 3.826, -6.353], [5.105, 3.834, -6.335], [0.003, 1.282, -6.329], [2.56, 6.401, -6.285], [5.094, 6.389, -6.274], [1.282, 3.828, -5.435], [3.833, 1.283, -5.428], [3.826, 3.82, -5.43], [1.277, 1.285, -5.424], [1.277, 6.395, -5.397], [3.826, 6.383, -5.392], [1.278, 2.557, -4.52], [1.277, 5.109, -4.519], [1.278, 0.008, -4.507], [3.829, 0.004, -4.511], [3.83, 2.549, -4.52], [3.828, 5.102, -4.51], [2.556, 0.005, -3.609], [2.554, 2.557, -3.616], [2.552, 5.103, -3.613], [5.107, 0.005, -3.61], [5.109, 2.556, -3.617], [5.109, 5.104, -3.614], [2.555, 1.278, -2.71], [2.555, 3.832, -2.71], [2.555, 6.387, -2.71], [5.11, 1.278, -2.71], [5.11, 3.832, -2.71], [5.11, 6.387, -2.71], [3.832, 6.387, -1.807], [3.832, 1.278, -1.807], [3.832, 3.832, -1.807], [1.278, 6.387, -1.807], [1.278, 1.278, -1.807], [1.278, 3.832, -1.807], [3.832, 7.665, -0.903], [3.832, 2.555, -0.903], [3.832, 5.11, -0.903], [1.278, 7.665, -0.903], [1.278, 2.555, -0.903], [1.278, 5.11, -0.903], [0.0, 5.11, 0.0], [0.0, 0.0, 0.0], [0.0, 2.555, 0.0], [2.555, 5.11, 0.0], [2.555, 0.0, 0.0], [2.555, 2.555, 0.0], [0.0, 6.387, 0.903], [0.0, 1.278, 0.903], [0.0, 3.832, 0.903], [2.555, 6.387, 0.903], [2.555, 1.278, 0.903], [2.555, 3.832, 0.903], [1.278, 3.832, 1.807], [1.278, 6.387, 1.807], [1.278, 1.278, 1.807], [3.832, 3.832, 1.807], [3.832, 6.387, 1.807], [3.832, 1.278, 1.807], [1.278, 5.11, 2.71], [1.278, 7.665, 2.71], [1.278, 2.555, 2.71], [3.832, 5.11, 2.71], [3.832, 7.665, 2.71], [3.832, 2.555, 2.71], [2.554, 2.558, 3.613], [2.555, 5.112, 3.611], [2.555, -0.008, 3.612], [0.001, 2.558, 3.614], [0.0, 5.112, 3.61], [-0.0, -0.006, 3.612], [2.554, 1.273, 4.507], [5.109, 1.274, 4.51], [5.107, 6.382, 4.519], [2.552, 3.839, 4.515], [2.552, 6.383, 4.52], [0.002, 3.84, 4.517], [1.277, 1.269, 5.407], [3.831, 1.274, 5.407], [3.83, 6.386, 5.421], [1.278, 3.837, 5.418], [1.274, 6.384, 5.424], [3.831, 3.835, 5.418], [1.281, 2.547, 6.298], [3.828, 7.667, 6.314], [3.835, 2.552, 6.31], [1.273, 7.659, 6.326], [1.273, 5.114, 6.332], [3.832, 5.111, 6.324], [2.543, 2.57, 7.204], [5.097, 7.649, 7.218], [0.018, 2.573, 7.203], [2.56, 7.647, 7.218], [0.008, 5.107, 7.254], [2.542, 5.106, 7.251], [2.539, 3.82, 8.086], [5.114, 1.276, 8.104], [0.018, 3.821, 8.087], [2.55, 1.274, 8.106], [5.058, 6.402, 8.141], [2.605, 6.4, 8.14], [3.832, 1.461, 8.917], [3.831, 6.258, 8.918], [1.276, 1.143, 8.96], [3.833, 3.66, 9.581], [1.279, 3.821, 9.637], [1.274, 6.634, 9.751], [3.837, 5.84, 10.872], [3.836, 1.453, 10.908], [1.281, 1.542, 10.951], [2.57, 3.607, 12.078], [-0.008, 3.607, 12.08], [0.035, 7.409, 12.321], [2.526, 7.408, 12.316], [3.835, 5.456, 13.614], [3.836, 1.711, 13.643], [1.281, 5.439, 13.584], [1.28, 1.712, 13.66], [2.56, 3.584, 14.988], [2.56, 7.418, 14.963], [0.003, 3.583, 14.986], [0.007, 7.421, 14.968], [1.279, 1.656, 16.355], [1.281, 5.51, 16.321], [3.836, 1.658, 16.35], [3.835, 5.508, 16.349], [0.007, 7.403, 17.682], [0.001, 3.582, 17.675], [2.56, 7.406, 17.667], [2.561, 3.576, 17.68]]}}, {"contact_face": "(311)", "contact_strains_percent": [0.4, -4.9], "area_angstrom2": 45.7, "formula": "B64N63Rh43", "electron_barrier_eV": 3.72, "hole_barrier_eV": 2.06, "interface_energy_J_per_m2": 4.31, "k_mesh": [6, 4, 1], "largest_force_eV_per_angstrom": 0.34, "relaxation_settled": true, "thickest_mixed_layer_angstrom": 0.0, "contact_atoms": 43, "contact_atoms_over_3.6_angstrom_from_the_semiconductors": 25, "structure_from_the_learned_potential": {"lattice_angstrom": [[2.555, 5.11, 0.0], [-7.665, 2.555, 0.0], [-0.214, -0.663, 29.777]], "species": ["Rh", "Rh", "Rh", "Rh", "Rh", "Rh", "Rh", "Rh", "Rh", "Rh", "Rh", "B", "B", "B", "B", "N", "N", "N", "N", "N", "N", "N", "B", "B", "B", "B", "B", "B", "B", "N", "N", "N", "N", "N", "N", "N", "B", "B", "B", "B", "B", "B", "B", "N", "N", "N", "N", "N", "N", "N", "B", "B", "B", "B", "B", "B", "B", "N", "N", "N", "N", "N", "N", "N", "B", "B", "B", "B", "B", "B", "B", "N", "N", "N", "N", "N", "N", "N", "B", "B", "B", "B", "B", "B", "B", "N", "N", "N", "N", "N", "N", "N", "B", "B", "B", "B", "B", "B", "B", "N", "N", "N", "N", "N", "N", "N", "B", "B", "B", "B", "B", "B", "B", "N", "N", "N", "N", "N", "N", "N", "B", "B", "B", "B", "B", "B", "B", "N", "N", "N", "N", "N", "N", "N", "B", "B", "B", "B", "Rh", "Rh", "Rh", "Rh", "Rh", "Rh", "Rh", "Rh", "Rh", "Rh", "Rh", "Rh", "Rh", "Rh", "Rh", "Rh", "Rh", "Rh", "Rh", "Rh", "Rh", "Rh", "Rh", "Rh", "Rh", "Rh", "Rh", "Rh", "Rh", "Rh", "Rh", "Rh"], "cartesian_positions_angstrom": [[-1.81, 6.411, -10.347], [0.818, 2.566, -10.252], [-4.321, 5.682, -10.226], [-1.777, 1.904, -10.182], [-1.024, 4.226, -9.232], [1.426, 4.885, -8.85], [-6.228, 2.744, -8.848], [-3.636, 3.142, -8.804], [-2.728, 5.342, -7.885], [-0.282, 2.304, -7.875], [-5.287, 5.085, -7.864], [0.074, 5.067, -7.233], [-2.456, 2.574, -7.179], [-5.076, 7.638, -7.137], [-5.092, 2.611, -7.13], [-2.563, 1.257, -6.387], [-0.019, 3.871, -6.353], [-2.544, 3.808, -6.33], [-5.1, 6.413, -6.295], [-5.112, 3.808, -6.266], [-2.544, 6.501, -6.271], [-0.007, 1.166, -6.246], [-1.274, 3.849, -5.451], [1.266, 3.807, -5.447], [-3.815, 3.86, -5.435], [-1.278, 6.386, -5.416], [-3.829, 6.388, -5.405], [-6.394, 3.835, -5.399], [-1.266, 1.259, -5.397], [-1.276, 2.553, -4.526], [-1.278, 5.115, -4.518], [-3.818, 2.56, -4.515], [1.268, 2.556, -4.517], [-3.817, 5.115, -4.514], [1.254, 5.097, -4.508], [-6.395, 2.552, -4.483], [2.546, 5.105, -3.602], [0.0, 2.558, -3.615], [-5.107, 2.554, -3.607], [-5.109, 5.114, -3.623], [-0.005, 5.106, -3.605], [-2.548, 2.559, -3.614], [-2.551, 5.111, -3.61], [0.0, 1.278, -2.71], [0.0, 3.832, -2.71], [-5.11, 3.832, -2.71], [-5.11, 6.387, -2.71], [-2.555, 1.278, -2.71], [-2.555, 3.832, -2.71], [-2.555, 6.387, -2.71], [-3.832, 6.387, -1.807], [-6.387, 3.832, -1.807], [-1.278, 6.387, -1.807], [-3.832, 3.832, -1.807], [1.278, 3.832, -1.807], [-1.278, 1.278, -1.807], [-1.278, 3.832, -1.807], [-6.387, 2.555, -0.903], [-6.387, 5.11, -0.903], [-3.832, 2.555, -0.903], [-3.832, 5.11, -0.903], [1.278, 5.11, -0.903], [-1.278, 2.555, -0.903], [-1.278, 5.11, -0.903], [-2.555, 5.11, 0.0], [-5.11, 2.555, 0.0], [0.0, 5.11, 0.0], [-2.555, 2.555, 0.0], [-5.11, 5.11, 0.0], [0.0, 0.0, 0.0], [0.0, 2.555, 0.0], [-2.555, 6.387, 0.903], [-5.11, 3.832, 0.903], [-2.555, 1.278, 0.903], [-2.555, 3.832, 0.903], [-5.11, 6.387, 0.903], [0.0, 1.278, 0.903], [0.0, 3.832, 0.903], [-1.278, 3.832, 1.807], [-1.278, 6.387, 1.807], [1.278, 3.832, 1.807], [-1.278, 1.278, 1.807], [-3.832, 3.832, 1.807], [-3.832, 6.387, 1.807], [-6.387, 3.832, 1.807], [-1.278, 5.11, 2.71], [-3.832, 2.555, 2.71], [1.278, 5.11, 2.71], [-1.278, 2.555, 2.71], [-3.832, 5.11, 2.71], [-6.387, 2.555, 2.71], [-6.387, 5.11, 2.71], [0.002, 2.557, 3.606], [-0.0, 5.11, 3.602], [-5.11, 5.112, 3.596], [0.001, 0.003, 3.607], [-2.555, 2.556, 3.603], [-2.554, 5.108, 3.598], [-5.109, 2.558, 3.603], [-2.545, 1.274, 4.507], [-2.556, 6.384, 4.503], [0.004, 3.833, 4.509], [-5.111, 3.839, 4.508], [0.004, 1.28, 4.515], [-5.11, 6.387, 4.505], [-2.56, 3.835, 4.508], [-3.828, 1.275, 5.389], [-3.839, 3.84, 5.397], [-1.27, 1.271, 5.407], [-3.834, 6.394, 5.402], [-1.275, 3.828, 5.398], [1.286, 3.837, 5.402], [-6.385, 3.835, 5.407], [-1.272, 5.106, 6.298], [-3.841, 2.562, 6.294], [-1.281, 2.543, 6.299], [-6.377, 5.124, 6.3], [-3.837, 5.117, 6.31], [1.293, 5.1, 6.312], [-6.386, 2.556, 6.321], [-2.557, 5.123, 7.176], [0.004, 2.558, 7.19], [-2.567, 2.539, 7.187], [-5.11, 2.545, 7.217], [-5.107, 5.133, 7.23], [0.042, 5.104, 7.227], [-5.121, 7.655, 7.262], [0.11, 1.285, 8.053], [-2.491, 6.374, 8.062], [-2.595, 3.848, 8.075], [-0.074, 3.829, 8.086], [-2.573, 1.271, 8.085], [-5.126, 6.376, 8.139], [-5.09, 3.835, 8.157], [-1.278, 6.327, 8.894], [-1.315, 3.797, 8.922], [-6.384, 3.968, 8.971], [-3.828, 3.897, 8.997], [-1.15, 1.731, 9.569], [-3.778, 6.307, 9.658], [1.229, 3.466, 9.673], [-3.377, 2.401, 10.451], [-1.782, 4.889, 10.652], [-6.901, 3.572, 11.087], [-4.511, 4.422, 11.294], [0.566, 5.439, 11.534], [-1.19, 2.675, 12.249], [-3.743, 6.538, 12.381], [1.348, 3.226, 12.512], [-3.791, 1.875, 12.769], [-2.989, 4.22, 13.538], [-5.565, 3.547, 13.671], [-0.472, 4.748, 13.779], [-0.446, 0.393, 13.621], [-4.858, 5.799, 14.799], [0.268, 2.547, 14.902], [-2.33, 6.362, 14.933], [-2.262, 1.951, 14.837], [0.978, 4.812, 16.01], [-1.599, 4.127, 16.062], [-6.692, 2.859, 16.032], [-4.143, 3.545, 15.96], [-3.424, 1.287, 17.155], [-3.45, 5.724, 17.208], [-0.865, 1.883, 17.251], [-5.984, 5.118, 17.179], [-5.277, 2.872, 18.318], [2.411, 4.748, 18.411], [-2.752, 3.47, 18.391], [-0.144, 4.171, 18.323]]}, "structure_relaxed_in_r2scan": {"lattice_angstrom": [[2.555, 5.11, 0.0], [-7.665, 2.555, 0.0], [-0.381, -0.591, 29.756]], "species": ["Rh", "Rh", "Rh", "Rh", "Rh", "Rh", "Rh", "Rh", "Rh", "Rh", "Rh", "B", "B", "B", "B", "N", "N", "N", "N", "N", "N", "N", "B", "B", "B", "B", "B", "B", "B", "N", "N", "N", "N", "N", "N", "N", "B", "B", "B", "B", "B", "B", "B", "N", "N", "N", "N", "N", "N", "N", "B", "B", "B", "B", "B", "B", "B", "N", "N", "N", "N", "N", "N", "N", "B", "B", "B", "B", "B", "B", "B", "N", "N", "N", "N", "N", "N", "N", "B", "B", "B", "B", "B", "B", "B", "N", "N", "N", "N", "N", "N", "N", "B", "B", "B", "B", "B", "B", "B", "N", "N", "N", "N", "N", "N", "N", "B", "B", "B", "B", "B", "B", "B", "N", "N", "N", "N", "N", "N", "N", "B", "B", "B", "B", "B", "B", "B", "N", "N", "N", "N", "N", "N", "N", "B", "B", "B", "B", "Rh", "Rh", "Rh", "Rh", "Rh", "Rh", "Rh", "Rh", "Rh", "Rh", "Rh", "Rh", "Rh", "Rh", "Rh", "Rh", "Rh", "Rh", "Rh", "Rh", "Rh", "Rh", "Rh", "Rh", "Rh", "Rh", "Rh", "Rh", "Rh", "Rh", "Rh", "Rh"], "cartesian_positions_angstrom": [[-1.741, 6.389, -10.324], [0.869, 2.556, -10.214], [-4.254, 5.645, -10.215], [-1.73, 1.889, -10.214], [-1.003, 4.19, -9.222], [1.449, 4.899, -8.873], [-6.17, 2.741, -8.892], [-3.574, 3.15, -8.826], [-2.721, 5.37, -7.902], [-0.222, 2.288, -7.867], [-5.272, 5.095, -7.856], [0.086, 5.061, -7.242], [-2.511, 2.578, -7.167], [-5.096, 7.653, -7.13], [-5.076, 2.616, -7.127], [-2.557, 1.253, -6.383], [-0.008, 3.868, -6.36], [-2.548, 3.808, -6.329], [-5.095, 6.43, -6.3], [-5.118, 3.805, -6.267], [-2.542, 6.506, -6.274], [-0.008, 1.166, -6.232], [-1.272, 3.846, -5.462], [1.265, 3.816, -5.445], [-3.82, 3.847, -5.433], [-1.27, 6.393, -5.423], [-3.83, 6.393, -5.411], [-6.392, 3.835, -5.398], [-1.276, 1.256, -5.4], [-1.28, 2.554, -4.528], [-1.275, 5.115, -4.533], [-3.821, 2.559, -4.508], [1.28, 2.556, -4.518], [-3.812, 5.112, -4.523], [1.257, 5.1, -4.507], [-6.39, 2.554, -4.492], [2.549, 5.108, -3.608], [-0.001, 2.556, -3.62], [-5.11, 2.554, -3.609], [-5.099, 5.111, -3.618], [-0.007, 5.108, -3.614], [-2.554, 2.555, -3.615], [-2.543, 5.112, -3.617], [0.0, 1.278, -2.71], [0.0, 3.832, -2.71], [-5.11, 3.832, -2.71], [-5.11, 6.387, -2.71], [-2.555, 1.278, -2.71], [-2.555, 3.832, -2.71], [-2.555, 6.387, -2.71], [-3.832, 6.387, -1.807], [-6.387, 3.832, -1.807], [-1.278, 6.387, -1.807], [-3.832, 3.832, -1.807], [1.278, 3.832, -1.807], [-1.278, 1.278, -1.807], [-1.278, 3.832, -1.807], [-6.387, 2.555, -0.903], [-6.387, 5.11, -0.903], [-3.832, 2.555, -0.903], [-3.832, 5.11, -0.903], [1.278, 5.11, -0.903], [-1.278, 2.555, -0.903], [-1.278, 5.11, -0.903], [-2.555, 5.11, 0.0], [-5.11, 2.555, 0.0], [0.0, 5.11, 0.0], [-2.555, 2.555, 0.0], [-5.11, 5.11, 0.0], [0.0, 0.0, 0.0], [0.0, 2.555, 0.0], [-2.555, 6.387, 0.903], [-5.11, 3.832, 0.903], [-2.555, 1.278, 0.903], [-2.555, 3.832, 0.903], [-5.11, 6.387, 0.903], [0.0, 1.278, 0.903], [0.0, 3.832, 0.903], [-1.278, 3.832, 1.807], [-1.278, 6.387, 1.807], [1.278, 3.832, 1.807], [-1.278, 1.278, 1.807], [-3.832, 3.832, 1.807], [-3.832, 6.387, 1.807], [-6.387, 3.832, 1.807], [-1.278, 5.11, 2.71], [-3.832, 2.555, 2.71], [1.278, 5.11, 2.71], [-1.278, 2.555, 2.71], [-3.832, 5.11, 2.71], [-6.387, 2.555, 2.71], [-6.387, 5.11, 2.71], [0.001, 2.557, 3.616], [0.0, 5.114, 3.619], [-5.111, 5.114, 3.615], [0.002, 0.003, 3.617], [-2.554, 2.559, 3.614], [-2.557, 5.109, 3.612], [-5.113, 2.553, 3.614], [-2.554, 1.283, 4.516], [-2.558, 6.385, 4.511], [0.002, 3.833, 4.516], [-5.116, 3.833, 4.51], [0.002, 1.28, 4.524], [-5.106, 6.393, 4.516], [-2.559, 3.835, 4.516], [-3.835, 1.276, 5.408], [-3.845, 3.833, 5.412], [-1.278, 1.278, 5.426], [-3.833, 6.391, 5.42], [-1.276, 3.834, 5.414], [1.285, 3.842, 5.42], [-6.384, 3.837, 5.429], [-1.274, 5.11, 6.3], [-3.84, 2.557, 6.305], [-1.284, 2.554, 6.312], [-6.377, 5.128, 6.316], [-3.843, 5.114, 6.309], [1.291, 5.108, 6.332], [-6.387, 2.55, 6.331], [-2.563, 5.116, 7.183], [0.001, 2.566, 7.211], [-2.572, 2.546, 7.202], [-5.115, 2.553, 7.224], [-5.104, 5.129, 7.241], [0.029, 5.111, 7.241], [-5.112, 7.654, 7.282], [0.113, 1.288, 8.075], [-2.499, 6.378, 8.074], [-2.59, 3.846, 8.088], [-0.09, 3.839, 8.117], [-2.6, 1.278, 8.098], [-5.113, 6.361, 8.166], [-5.084, 3.836, 8.16], [-1.295, 6.326, 8.894], [-1.325, 3.821, 8.949], [-6.383, 3.983, 8.978], [-3.823, 3.928, 9.016], [-1.12, 1.726, 9.585], [-3.781, 6.273, 9.684], [1.237, 3.474, 9.688], [-3.33, 2.397, 10.427], [-1.757, 4.878, 10.693], [-6.902, 3.574, 11.118], [-4.494, 4.349, 11.356], [0.578, 5.462, 11.504], [-1.299, 2.703, 12.345], [-3.837, 6.536, 12.403], [1.288, 3.233, 12.436], [-3.888, 1.95, 12.716], [-3.078, 4.246, 13.643], [-5.673, 3.575, 13.661], [-0.561, 4.815, 13.728], [-0.563, 0.4, 13.645], [-4.968, 5.822, 14.821], [0.163, 2.597, 14.858], [-2.43, 6.421, 14.899], [-2.38, 1.988, 14.836], [0.862, 4.848, 15.995], [-1.702, 4.187, 16.025], [-6.803, 2.906, 16.0], [-4.263, 3.578, 15.98], [-3.539, 1.335, 17.143], [-3.552, 5.774, 17.208], [-0.976, 1.936, 17.199], [-6.104, 5.163, 17.158], [-5.405, 2.923, 18.316], [2.283, 4.811, 18.393], [-2.866, 3.537, 18.363], [-0.266, 4.206, 18.299]]}}], "notes_on_the_results": {"notes": ["the search could add or remove atoms at the chemical potentials given, as if from a reservoir, and the interface energy includes what that gained; had the two crystals been their only source, with pure elements left over, the same cells would give 4.35 J/m², or less if those elements reacted in turn"]}, "run_times": ["structure search with the learned potential PET-MAD, 5 runs (96 to 170 atoms): 533 to 976 s each on 16 vCPUs (AMD EPYC, Intel Xeon).", "r²SCAN relaxation in our DFT code, 2 runs (157 to 170 atoms): 214 to 371 s each on 16 vCPUs (AMD EPYC, Intel Xeon).", "r²SCAN single point in our DFT code (157 atoms): 653 s on 16 vCPUs (AMD EPYC).", "r²SCAN single point in our DFT code (170 atoms): 224 s on 16 vCPUs (AMD EPYC)."]}